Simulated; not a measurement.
{"formula": "BaSr2In6O12", "space_group": "P-6", "property": "phonon spectrum", "method": {"name": "harmonic phonons by finite displacements in r²SCAN", "program": "The DFT code for the forces and phonopy 4.13 for the interpolation, with our own scripts for the force constants and sums", "known_error": "In our tests of r²SCAN on insulators without moments, the highest optical frequency at Γ, without any longitudinal shift, was typically 1.3% from the measured one (91 crystals) and the entropy at 298 K 1.2% (62), with nine in ten within about 6 and 4%, but one soft polar mode was 30% too low."}, "notes": ["The force constants are from frozen waves at 4 distinct wavevectors, on a superlattice that is at least 6 Å across.", "The LO–TO splitting is from Born charges and ε∞ found by perturbation theory with r²SCAN.", "The optical frequencies at Γ are without the shift of the longitudinal modes.", "On a superlattice under 10 Å across the displacements may be off by 5% or more, since it has few of the long waves on which they rest.", "The sums over the modes are given whether or not the crystal survives to each temperature, and leave out anharmonicity and thermal expansion.", "An instability between the calculated wavevectors could be missed, as could a weak one to a uniform strain.", "The Debye temperature is that of a Debye spectrum with the same mean frequency, and can lie far from the usual one, which rests on the sound waves.", "The dispersion's lines are in the reciprocal axes of the conventional cell, and run from Γ up to the wave that doubles the primitive cell. A point with * is interpolated, which is least sure for the lowest branches, and can make a real mode imaginary. At ζ = 0 the longitudinal modes have their shift for that direction. On a superlattice under 10 Å across, a low mode with * can be off by half or more, as one was in our test of HfVGe.", "The remaining notes are on the crystal's structure and ground state.", "The gap in r²SCAN is typically 20 to 30% too narrow, by our tests."], "values": {"has_imaginary_modes": false, "highest_frequency_cm-1": 597, "optical_frequencies_at_gamma_cm-1": [42, 74, 74, 95, 95, 100, 100, 104, 110, 110, 113, 115, 116, 116, 122, 124, 171, 171, 185, 192, 201, 201, 210, 210, 216, 255, 255, 267, 267, 309, 309, 320, 325, 333, 333, 350, 350, 355, 366, 366, 373, 374, 383, 392, 392, 413, 413, 427, 427, 427, 446, 487, 487, 511, 525, 538, 538, 577, 590, 590], "highest_longitudinal_frequency_at_gamma_cm-1": 595, "frequencies_at_zone_boundary_cm-1": {"M": [38, 49, 54, 55, 68, 73, 84, 86, 98, 103, 104, 112, 112, 113, 119, 122, 123, 125, 140, 151, 164, 171, 180, 192, 205, 212, 221, 228, 231, 258, 279, 304, 309, 310, 317, 326, 332, 337, 339, 347, 361, 366, 373, 377, 387, 389, 402, 410, 415, 418, 424, 439, 444, 467, 485, 516, 522, 533, 538, 555, 575, 590, 597], "L": [57, 59, 108, 110, 112, 112, 129, 136, 138, 142, 146, 147, 151, 151, 152, 154, 161, 163, 167, 194, 205, 208, 215, 218, 227, 233, 234, 237, 245, 247, 248, 253, 263, 325, 330, 336, 342, 352, 360, 368, 371, 375, 376, 383, 385, 418, 428, 433, 445, 455, 455, 475, 481, 484, 488, 498, 511, 520, 532, 538, 539, 542, 546], "A": [60, 60, 106, 106, 111, 111, 133, 137, 139, 141, 141, 146, 146, 153, 153, 154, 161, 161, 162, 187, 204, 220, 220, 224, 237, 237, 238, 238, 238, 239, 251, 251, 253, 336, 336, 347, 347, 349, 363, 363, 364, 368, 368, 383, 385, 418, 418, 429, 429, 455, 473, 486, 486, 486, 486, 490, 512, 525, 534, 534, 534, 544, 544]}, "dispersion_cm-1": {"(ζ, 0, 0)": {"ζ = 0": [0, 0, 0, 42, 74, 75, 95, 95, 100, 100, 104, 110, 111, 113, 115, 116, 122, 124, 136, 171, 173, 185, 192, 201, 201, 210, 210, 216, 255, 255, 267, 297, 309, 309, 320, 325, 333, 333, 350, 355, 363, 366, 373, 374, 383, 392, 392, 408, 413, 413, 427, 427, 446, 486, 487, 511, 525, 529, 538, 554, 577, 590, 595], "ζ = 1/4*": [27, 28, 43, 52, 69, 80, 83, 88, 89, 103, 106, 111, 115, 115, 118, 123, 124, 126, 132, 159, 173, 180, 185, 190, 199, 214, 218, 224, 241, 257, 275, 301, 309, 310, 318, 325, 332, 336, 342, 350, 363, 367, 373, 376, 389, 389, 390, 415, 415, 416, 426, 427, 447, 477, 486, 514, 523, 531, 538, 555, 576, 590, 596], "ζ = 1/2": [38, 49, 54, 55, 68, 73, 84, 86, 98, 103, 104, 112, 112, 113, 119, 122, 123, 125, 140, 151, 164, 171, 180, 192, 205, 212, 221, 228, 231, 258, 279, 304, 309, 310, 317, 326, 332, 337, 339, 347, 361, 366, 373, 377, 387, 389, 402, 410, 415, 418, 424, 439, 444, 467, 485, 516, 522, 533, 538, 555, 575, 590, 597]}, "(ζ, ζ, 0)": {"ζ = 0": [0, 0, 0, 42, 74, 75, 95, 95, 100, 100, 104, 110, 111, 113, 115, 116, 122, 124, 136, 171, 173, 185, 192, 201, 201, 210, 210, 216, 255, 255, 267, 297, 309, 309, 320, 325, 333, 333, 350, 355, 363, 366, 373, 374, 383, 392, 392, 408, 413, 413, 427, 427, 446, 486, 487, 511, 525, 529, 538, 554, 577, 590, 595], "ζ = 1/3*": [39, 50, 61, 62, 63, 64, 79, 88, 102, 110, 110, 111, 111, 112, 115, 124, 125, 131, 135, 137, 157, 179, 185, 186, 212, 215, 220, 232, 234, 240, 295, 298, 310, 310, 316, 327, 330, 337, 340, 340, 358, 369, 373, 383, 388, 388, 404, 407, 417, 418, 424, 442, 450, 457, 485, 517, 522, 533, 537, 554, 576, 591, 596], "ζ = 1/2": [38, 49, 54, 55, 68, 73, 84, 86, 98, 103, 104, 112, 112, 113, 119, 122, 123, 125, 140, 151, 164, 171, 180, 192, 205, 212, 221, 228, 231, 258, 279, 304, 309, 310, 317, 326, 332, 337, 339, 347, 361, 366, 373, 377, 387, 389, 402, 410, 415, 418, 424, 439, 444, 467, 485, 516, 522, 533, 538, 555, 575, 590, 597]}, "(0, 0, ζ)": {"ζ = 0": [0, 0, 0, 46, 74, 74, 95, 95, 100, 100, 104, 110, 110, 113, 115, 116, 116, 122, 124, 171, 171, 185, 192, 201, 201, 210, 210, 216, 255, 255, 267, 267, 309, 309, 325, 333, 333, 350, 350, 355, 364, 366, 366, 374, 383, 392, 392, 413, 413, 424, 427, 427, 446, 487, 487, 511, 525, 538, 538, 557, 577, 590, 590], "ζ = 1/4*": [56, 56, 84, 84, 108, 108, 111, 116, 117, 117, 123, 133, 133, 139, 150, 161, 161, 162, 179, 187, 187, 191, 200, 200, 203, 206, 206, 214, 241, 241, 257, 257, 296, 332, 332, 344, 344, 349, 359, 359, 374, 374, 375, 387, 397, 397, 415, 422, 422, 425, 445, 460, 460, 487, 487, 492, 503, 530, 530, 547, 556, 565, 565], "ζ = 1/2": [60, 60, 106, 106, 111, 111, 133, 137, 139, 141, 141, 146, 146, 153, 153, 154, 161, 161, 162, 187, 204, 220, 220, 224, 237, 237, 238, 238, 238, 239, 251, 251, 253, 336, 336, 347, 347, 349, 363, 363, 364, 368, 368, 383, 385, 418, 418, 429, 429, 455, 473, 486, 486, 486, 486, 490, 512, 525, 534, 534, 534, 544, 544]}}, "density_of_states": {"bin_width_cm-1": 40, "percent_of_modes": [0, 5, 10, 13, 9, 10, 5, 2, 10, 10, 7, 5, 6, 7, 2]}, "mean_frequency_cm-1": 291, "mean_frequency_by_element_cm-1": {"Ba": 96, "Sr": 163, "In": 171, "O": 389}, "debye_temperature_of_the_mean_frequency_K": 559, "widest_gap_cm-1": 0, "zero_point_energy_meV_per_atom": 54.2, "vibrational_free_energy_meV_per_atom": {"50 K": 54, "100 K": 52, "200 K": 41, "298 K": 21, "600 K": -78, "1000 K": -267}, "vibrational_entropy_J_per_K_mol_atoms": {"50 K": 1.7, "100 K": 6.2, "200 K": 15.5, "298 K": 23.1, "600 K": 38.8, "1000 K": 51.1}, "isochoric_heat_capacity_J_per_K_mol_atoms": {"50 K": 3.8, "100 K": 9.6, "200 K": 17.2, "298 K": 20.7, "600 K": 23.7, "1000 K": 24.5}, "isochoric_specific_heat_at_298_K_J_per_g_K": 0.364, "mean_on_site_force_constant_N_per_m": {"Ba": 94, "Sr": 161, "In": 245, "O": 156}, "rms_displacement_along_one_axis_at_298_K_Å": {"Ba": 0.1, "Sr": 0.074, "In": 0.066, "O": 0.082}, "rms_displacement_along_one_axis_at_0_K_Å": {"Ba": 0.04, "Sr": 0.037, "In": 0.033, "O": 0.056}, "rms_displacement_by_axis_at_298_K_Å": {"Ba": {"c": 0.092, "perpendicular to c": 0.103}, "Sr": {"c": 0.064, "perpendicular to c": 0.078}, "In": {"c": 0.062, "perpendicular to c": 0.067}, "O": {"c": 0.074, "perpendicular to c": 0.085}}}, "structure": {"cell": {"a": 9.996, "c": 3.313}, "sites": [["Ba", "1a", 0, 0, 0], ["Sr", "1c", "1/3", "2/3", 0], ["Sr", "1f", "2/3", "1/3", 0.5], ["In", "3j", 0.0016, 0.3506, 0], ["In", "3k", 0.3494, 0.3487, 0.5], ["O", "3j", 0.115, 0.8035, 0], ["O", "3j", 0.5223, 0.3969, 0], ["O", "3k", 0.1215, 0.52, 0.5], ["O", "3k", 0.2873, 0.104, 0.5]], "relaxed_in": "r²SCAN", "starting_structure": "a calculated one from the Alexandria database"}, "ground_state": {"method": "r²SCAN", "program": "dft", "energy_above_hull_meV_per_atom": 18, "magnetic_order": "none"}, "notes_on_the_results": {"notes": ["The zone's boundary is listed only where a wave doubles the cell. The softest mode there has 97% of its kinetic energy on Ba, and moves the atoms mostly along c. Ba moves furthest.", "The spectrum has no gap wider than 6 cm⁻¹."]}, "run_times": {"this_property": ["r²SCAN single point (21 atoms, 96 k-points): 24 s on 4 vCPUs (AMD EPYC).", "r²SCAN single point, 115 runs: from 9 s (21 atoms, 96 k-points) to 57 s (42 atoms, 48 k-points) on 16 vCPUs, summing to 42 min.", "r²SCAN DFPT permittivity and Born charges with their ground state (21 atoms, 72 k-points, further k-points of its own for the field's response): 19 s on 16 vCPUs (AMD EPYC).", "phonopy, phonon spectrum and thermal properties from given force constants (21 atoms): 14 s on 4 vCPUs (Intel Xeon).", "phonopy, phonon density of states from given force constants (21 atoms): 7 s on 4 vCPUs (Intel Xeon).", "phonopy, phonon dispersion from given force constants (21 atoms): 2 s on 4 vCPUs (Intel Xeon).", "Together these used 11 vCPU-hours."]}}